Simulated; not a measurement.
{"formula": "Sr2Pd12P7", "space_group": "P-3", "property": "core-level shift in X-ray photoemission", "of": {"line": "Pd 3d", "reference": "palladium, in space group 225"}, "method": {"name": "r²SCAN without spin–orbit coupling, with a core electron lifted to the Fermi level on one atom in a supercell of 42 atoms, and the valence electrons relaxed (ΔSCF). Our own script subtracts the reference crystal's result", "program": "VASP 6.6.1", "known_error": "In our tests on 43 lines of metals it missed the measured shifts by 0.3 eV on average, and Pd's and Pt's in intermetallics were about 0.6 too high."}, "notes": ["The sites of Pd are numbered as the structure lists them, and a value without a site is the mean over its atoms.", "A positive shift is a higher binding energy than the reference's. The initial-state part is from the level's depth in the ground state, and the screening part is positive where the hole is screened less well than in the reference. Satellites, vibrations and surfaces are left out.", "The level's depth is from the crystal's own cell, and the screening part from two runs of the supercell with the same settings, with the hole and without. There the hole's atom is a species of its own, and the others may have softer PAW files.", "The reference was calculated at its measured structure."], "structure": {"cell": {"a": 9.765, "c": 4.082}, "sites": [["Sr", "2d", "1/3", "2/3", 0.2491], ["Pd", "6g", 0.0576, 0.4352, 0.7487], ["Pd", "6g", 0.1021, 0.2462, 0.2629], ["P", "1a", 0, 0, 0], ["P", "6g", 0.1119, 0.7036, 0.7473]], "relaxed_in": "r²SCAN", "starting_structure": "a calculated one from the Alexandria database"}, "values": {"binding_energy_from_the_fermi_level_eV": 336.56, "binding_energy_shift_eV": 1.48, "initial_state_part_eV": 0.98, "screening_part_eV": 0.5, "binding_energy_from_the_fermi_level_by_site_eV": {"Pd1": 336.58, "Pd2": 336.54}, "binding_energy_shift_by_site_eV": {"Pd1": 1.5, "Pd2": 1.46}, "initial_state_part_by_site_eV": {"Pd1": 1.01, "Pd2": 0.96}, "screening_part_by_site_eV": {"Pd1": 0.48, "Pd2": 0.51}, "counted_from": "the Fermi level", "reference_counted_from": "the Fermi level"}, "ground_state": {"method": "r²SCAN", "program": "our DFT code", "energy_above_hull_meV_per_atom": 24, "magnetic_order": "none"}, "run_times": {"this_property": ["VASP, r²SCAN ground state with its core levels, 2 runs: 15 s (1 atom, 24×24×24 k-mesh) and 9.7 min (21 atoms, 300 k-points) on 16 vCPUs (AMD EPYC).", "VASP, r²SCAN ΔSCF core-level binding energy from a ground state and a core-hole run, 3 runs (4×4×4 k-mesh): from 4.9 min (27 atoms) to 33 min (42 atoms) on 16 vCPUs, summing to 69 min.", "Together these used 21 vCPU-hours.", "Its runs, timed or not, include those on its reference."]}}